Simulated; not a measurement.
{"formula": "Ag10Si3S11", "space_group": "P-1", "property": "point defect", "of": {"defect": "P on Si's site", "site": ["Si", "2i", 0.4845, 0.2094, 0.4604]}, "method": {"name": "HSE06 supercell at one k-point, with the atoms held where r²SCAN left them after a search in PBEsol, and corrected for its size", "program": "VASP 6.6.1, with our DFT code for the band gap and the permittivities, and pydefect 0.10.1 for the correction"}, "notes": ["Only the nearest neighbours are listed, so longer bonds may be left out.", "The remaining notes are on the crystal's structure and ground state.", "r²SCAN puts Cu's and Ag's filled d levels too high, so such a compound's gap is typically 0.6 to 1.1 eV too narrow, and can close."], "caution": "Some of these results are doubtful; see the notes after them.", "structure": {"cell": {"a": 6.433, "b": 12.389, "c": 13.569, "alpha": 68.7, "beta": 80.06, "gamma": 79.15}, "sites": [["Ag", "2i", 0.0087, 0.2668, 0.3129], ["Ag", "2i", 0.0588, 0.687, 0.4706], ["Ag", "2i", 0.1143, 0.9625, 0.6534], ["Ag", "2i", 0.2051, 0.5852, 0.0357], ["Ag", "2i", 0.2349, 0.4007, 0.8316], ["Ag", "2i", 0.2864, 0.8375, 0.1225], ["Ag", "2i", 0.2851, 0.3615, 0.6297], ["Ag", "2i", 0.3278, 0.0234, 0.9009], ["Ag", "2i", 0.3916, 0.9674, 0.2989], ["Ag", "2i", 0.3367, 0.7308, 0.8108], ["Si", "2i", 0.1938, 0.1793, 0.0639], ["Si", "2i", 0.3024, 0.5137, 0.3021], ["Si", "2i", 0.4845, 0.2094, 0.4604], ["S", "2i", 0.0168, 0.5258, 0.6647], ["S", "2i", 0.0312, 0.3285, 0.1049], ["S", "2i", 0.1053, 0.0175, 0.1782], ["S", "2i", 0.1111, 0.2021, 0.911], ["S", "2i", 0.1945, 0.8639, 0.5141], ["S", "2i", 0.285, 0.1564, 0.609], ["S", "2i", 0.3232, 0.6796, 0.3084], ["S", "2i", 0.3954, 0.1718, 0.3365], ["S", "2i", 0.4704, 0.4962, 0.1577], ["S", "2i", 0.4705, 0.8186, 0.9456], ["S", "2i", 0.4819, 0.3963, 0.4295]], "relaxed_in": "r²SCAN", "starting_structure": "a calculated one from the Materials Project"}, "values": {"host_band_gap_eV": 2.01, "stable_charges": null, "transition_levels": [{"charges": "+1/-1", "above_valence_band_eV": null, "below_conduction_band_eV": null}]}, "ground_state": {"method": "r²SCAN", "program": "our DFT code", "energy_above_hull_meV_per_atom": 0, "magnetic_order": "none"}, "notes_on_the_results": {"notes": ["Charges from +1 to −1 were calculated, in a supercell of 96 atoms whose images lie 12.8 Å apart. There, at one mean-value k-point, away from Γ, VASP relaxed 14 defect structures with PBEsol, and then, with r²SCAN, the best at each charge that the defect held. A relaxation stops, often at its first step in the second functional, once it is predicted to gain under 4 meV more in the first or 8 meV in the second, and that gain is counted. One that runs out of steps may have up to 50 meV left. The size correction (after Kumagai and Oba) uses a static permittivity of 11.3 to 14.7 by axis. Of three sites it is on the one that is lowest at a charge of +1, by 0.01 and 0.12 eV in PBEsol. Its other charges were started only there, and on another site its levels may differ.", "VASP then ran HSE06 on two of the defect's structures and on the perfect cell, with the atoms held. Those are the states that were stable in r²SCAN or might become so, and the hybrid hasn't tested any other charge. The valence-band top is the perfect cell's highest level, moved by r²SCAN's step from its k-point to the true top, and the gap of 2.0 eV is HSE06's by our DFT code.", "As the Fermi level rises through the gap, the defect's charge seems to go from +1 to −1. (+1/−1) isn't settled: at a charge of 0, the search for a trapped electron found only one that has at most a quarter of its orbital on any one atom, and whose depth this method can't give. Such a carrier can still be a small polaron that one atom shares with its neighbours. By r²SCAN or r²SCAN+rVV10, with the self-interaction taken out, most that we examined had over two thirds of their orbital on seven atoms. Whatever that state's energy, the charges +1 and −1 cross 1.36 eV above the valence-band top and 0.65 eV below the conduction-band bottom, so the donor level is at least that deep. The charge of −1 may not be stable at all, since the state at a charge of 0 may lie lower.", "Counting from the valence-band top, the study from r²SCAN's energies, in the same gap, has (+1/−1) unsettled at 1.36 eV.", "At a charge of +1, it has 4 S at 2.01 to 2.14 Å, where Si had 4 S at 2.09 to 2.19 Å. At a charge of −1, it has 3 S at 2.04 to 2.17 Å and 1 Ag at 2.44 Å, where Si had 4 S at 2.09 to 2.19 Å (of which 1 S is now 4.12 Å away), and lies 1.3 Å off the site, and 2 Ag atoms have moved 0.9 to 1.1 Å off their sites.", "The remaining notes are on the crystal's structure and ground state.", "The crystal's relaxation moved far from the starting structure."], "on_the_method": {"known_error": "Twenty donors' levels were 0.13 eV from measured ones on average, but the eight deeper than 0.1 eV were 0.3 off and the worst 1.2."}}, "run_times": {"this_property": ["Our DFT code, r²SCAN single point (48 atoms, 12 k-points): 7 s on 16 vCPUs (AMD EPYC).", "Our DFT code, HSE06 single point with band energies (48 atoms, 6 k-points, bands at 1 k-point): 4.8 min on 32 vCPUs (Intel Xeon).", "Our DFT code, r²SCAN single point with band energies (48 atoms, 30 k-points, bands at 4 k-points): 61 s on 16 vCPUs (Intel Xeon).", "Our DFT code, r²SCAN DFPT Γ-point phonons, permittivity and Born charges with their ground state (48 atoms, 24 k-points, further k-points of its own for the field's response): 38 min on 16 vCPUs (Intel Xeon).", "Our DFT code, r²SCAN DFPT Γ-point phonons with their ground state (48 atoms, 72 k-points): 70 min on 16 vCPUs (Intel Xeon).", "pydefect, finite-size charge corrections, 18 runs: 2 to 3 s each on 4 vCPUs, summing to 40 s.", "Its runs, timed or not, include those on the perfect crystal, and the semilocal search for the defect's structures."]}}